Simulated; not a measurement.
{"formula": "AlTaO4", "space_group": "Pnc2", "property": "band gap", "method": {"name": "HSE06, without phonons or spin–orbit coupling, but for the values that name the coupling", "program": "dft"}, "notes": ["HSE06's band edges were sought on its k-mesh, at points where the ground state's bands lie at or near their edges, and where its own levels pointed to a narrower gap. So a place that symmetry doesn't fix is usually taken from those bands, and is only rough.", "The change that spin–orbit coupling makes to the gap is from HSE06 made self-consistent with it.", "Coordinates of k are in the reciprocal axes of the conventional cell."], "structure": {"cell": {"a": 4.836, "b": 4.583, "c": 5.467}, "sites": [["Al", "2a", 0, 0, 0], ["Ta", "2b", 0.5, 0, 0.3481], ["O", "4c", 0.1715, 0.2343, 0.271], ["O", "4c", 0.3202, 0.7166, 0.5442]], "relaxed_in": "r²SCAN", "starting_structure": "a calculated one from the Alexandria database"}, "values": {"band_gap_eV": 5.28, "gap_type": "indirect", "valence_top_at": "Γ", "conduction_bottom_at": "near k = (0.5, 0.21, 0)", "least_direct_gap_eV": 5.52, "least_direct_gap_at": "near k = (0, 0.26, 0)", "band_gap_with_spin_orbit_eV": 5.2, "least_direct_gap_with_spin_orbit_eV": 5.42}, "ground_state": {"method": "r²SCAN", "program": "dft", "energy_above_hull_meV_per_atom": 40, "band_gap_eV": 4.15, "band_gap_with_spin_orbit_eV": 4.05, "magnetic_order": "none"}, "notes_on_the_results": {"notes": ["The remaining notes are on the crystal's structure and ground state.", "The crystal lies 40 meV per atom above another structure of this formula, a measured one (COD 9004254) in space group Pbcn."], "on_the_method": {"known_error": "In our tests on 35 oxides of early transition metals to which it gave over 4 eV, HSE06's gap was always wider than the measured one, mostly an edge of absorption, by 1.0 eV on average."}}, "run_times": {"this_property": ["HSE06 single point with band energies, 2 runs (12 atoms): 11 s (36 k-points, bands at 2 k-points) and 19 s (54 k-points, bands at 10 k-points) on 16 vCPUs (AMD EPYC).", "HSE06+SOC single point with band energies (12 atoms, 36 k-points, bands at 2 k-points): 63 s on 16 vCPUs (AMD EPYC).", "Together these used 25 vCPU-minutes."]}}